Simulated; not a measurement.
{"formula": "MnAuAsO", "space_group": "P4/nmm", "property": "plasma frequency and Fermi velocity", "method": {"name": "r²SCAN", "program": "The DFT code and BoltzTraP2 26.3.1", "known_error": "In our tests on 28 metals, its plasma frequencies missed the measured ones by 13% in the median and were mostly too high, most of all in the magnets Fe and FeSn, at 1.7 and 2.6 times the measured."}, "notes": ["BoltzTraP2 interpolated the bands from 3036 irreducible k-points. The sums over the Fermi surface are at 300 K, without spin–orbit coupling. The plasma frequency is Drude's, unscreened. All electrons are taken to have one mean free path λ, which isn't calculated. Correlations that make electrons heavier are left out.", "These are the figures of the magnetic order that is given, and can change much with that order.", "The remaining notes are on the crystal's structure and ground state.", "r²SCAN can give a metal moments that are too large, or that the real one lacks, and can choose the wrong order."], "values": {"plasma_frequency_eV": 3.24, "rms_fermi_velocity_1e5_m_per_s": 4.22, "resistivity_times_mean_free_path_1e-16_ohm_m2": 21.2, "lowest_plasma_frequency_eV": 0.35, "highest_plasma_frequency_eV": 3.96, "resistivity_times_mean_free_path_along_best_axis_1e-16_ohm_m2": 14.2, "resistivity_times_mean_free_path_along_worst_axis_1e-16_ohm_m2": null}, "structure": {"origin_choice": 2, "cell": {"a": 4.07, "c": 8.984}, "sites": [["Mn", "2c", 0.25, 0.25, 0.4682], ["Au", "2a", 0.75, 0.25, 0], ["As", "2c", 0.25, 0.25, 0.1774], ["O", "2b", 0.75, 0.25, 0.5]], "relaxed_in": "r²SCAN", "starting_structure": "a calculated one from the Open Quantum Materials Database"}, "ground_state": {"method": "r²SCAN", "program": "dft", "energy_above_hull_meV_per_atom": 283, "magnetic_order": "antiferromagnetic"}, "notes_on_the_results": {"notes": ["The plasma frequency is 3.96 eV in the ab plane and 0.35 along c, with a root mean square of 3.24. On their own k-mesh, these sums have 0.42 states per eV and atom at the Fermi level.", "The resistivity times λ is 14.2 × 10⁻¹⁶ Ω m² in the ab plane and 1100 along c, with a harmonic mean of 21.2. A product of over 999 isn't given as a value, since it is only rough, and the k-mesh's noise can make it far too low."]}, "run_times": {"this_property": ["r²SCAN single point with band energies, 18 runs (16 atoms, 288 k-points, spin-polarised): from 20 s (bands at 40 k-points) to 91 s (bands at 320 k-points) on 16 vCPUs, summing to 18 min.", "BoltzTraP2, band interpolation and Boltzmann transport, 6 runs (16 atoms): from 4 s (14 bands, 40 irreducible k-points) to 86 s (16 bands, 3,036 irreducible k-points) on 4 vCPUs (AMD EPYC), summing to 2.1 min.", "Together these used 4.9 vCPU-hours."]}}